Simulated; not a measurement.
{"material": "amorphous Dy₀.₆Al₀.₄O₀.₉₁N₀.₃₉ on monolayer MoSe₂", "family": "amorphous insulators on monolayer channels", "design": {"channel": "MoSe2", "host": "Dy", "guest": "Al", "share": 0.4, "nitrogen": 0.3}, "what": "one periodic stack of amorphous Dy₀.₆Al₀.₄O₀.₉₁N₀.₃₉ and monolayer MoSe₂, with two interfaces", "formula": "Al23Dy34Mo12H8N23O55Se24", "method": "A stack is periodic, with one perfect trigonal prismatic sheet of 12 formula units between the two faces of a film of the insulator. The film was melted and quenched alone by the learned potential PET-MAD, with every mass set to 25 u, and four hydrogens on each face, which extra anions balance (two H₂O in an oxide). Restraints kept it within 21 Å, the anions apart, and each hydrogen on an anion near its face. That potential, with D3's dispersion, laid the sheet on the film and set the stack's height. Then r²SCAN+rVV10 relaxed its atoms for up to about eight steps at Γ, and r²SCAN at one other k-point lined up the sheet and the film's middle by the potentials at their atoms. The insulator's edges are medians over 6 cells of the glass alone, which PET-MAD quenched and r²SCAN relaxed. They are from PBE0 with 1/ε∞ of exact exchange, in one snapshot of PET-MAD's zero-point and 300 K vibrations. The sheet is cut from the 2H crystal, as r²SCAN+rVV10 relaxes that. Its edges are the free sheet's in HSE06, each moved as spin–orbit coupling moves r²SCAN's. The code is our DFT code, but for the crystal, the spin–orbit shifts and the glass's ε∞, which are VASP's.", "check_against_measurements": {"summary": "This method failed its check, against 20 barriers for holes by photoemission on MoS₂ and WS₂ of one or more layers. A change of insulator was 1.31 eV off (root mean square), where 0.5 was allowed and predicting no change gives 1.28. The values were 1.0 eV off, and the worst, one each of TiO₂ and ZnO, 2.5 eV. Three changes of channel on silica were 0.95 eV off, against 0.57. Six conduction edges by internal photoemission were from 0.4 eV too low to 1.4 eV too high. These figures are from before hydrogen was tethered to the anions in the melt. The channel's gap, which the barrier for electrons subtracts, is unchecked, as are the density, the permittivity and the bonds.", "properties": {}}, "known_limit": "Where our DFT code holds a lanthanide's 4f shell in the core, it uses pslibrary's PAW files with an added f projector. That projector was set by agreement with VASP, so a repeat in VASP isn't wholly independent.", "caveats": ["The barriers rest on the dipoles of the film's faces, which the potential and the assumed amount of hydrogen set, and the standard errors leave that out. The potential feels no long-range field, and nothing keeps a film unpolarised. So a stack's barriers are for the film's middle, between faces whose own can differ by 2 eV. An insulator that is grown on a sheet may meet it quite differently, and its screening of the sheet's gap isn't included.", "A stack has a gap if r²SCAN gives it over 0.3 eV at its one k-point. The others are averaged in, and the mean is unsound if they are the majority.", "The learned potential treated Dy as Y. DFT has Dy with its 4f shell in the core, so the edges leave out any 4f levels.", "By our own rule, a cell is partly crystallised if its cations' strongest Bragg peak is over half a perfect crystal's. Glassy ones have 0.15 to 0.4 of it, and some lie between.", "The hybrid's gaps of these glasses can miss those of real films by about 2 eV either way. Silica's is 9.9 eV against a measured 8.9 (Afanas'ev and Stesmans, 2000).", "The quick quench leaves defects in some films, such as molecules of water, or silicon with under four anions."], "this_stack": {"electron_barrier_ev": 2.478, "hole_barrier_ev": -0.169, "r2scan_gap_at_one_k_point_ev": 0.59}, "mean_of_all_stacks": {"electron_barrier_ev": 2.353, "hole_barrier_ev": -0.049, "percent_with_a_gap": 68.75}, "partly_crystallised": false, "strongest_bragg_peak_of_the_cations": 0.182, "closest_pair_across_without_hydrogen": {"atoms": "Se–O", "angstrom": 2.78}, "hydrogens_on_no_anion": 0, "oxygens_with_two_or_more_hydrogens": 0, "quench_ps": 14.1, "structure_from_learned_potential": {"lattice_angstrom": [[11.46, 0.0, 0.0], [-5.73, 9.924, 0.0], [0.0, 0.0, 25.266]], "sites_fractional": [["Mo", 0.1543, 0.6351, 0.0667], ["Se", 0.8206, 0.3041, 0.0025], ["Se", 0.8216, 0.3017, 0.1303], ["Mo", 0.3205, 0.9667, 0.0664], ["Se", 0.9878, 0.6353, 0.001], ["Se", 0.9893, 0.6365, 0.1338], ["Mo", 0.1554, 0.1374, 0.067], ["Se", 0.8231, 0.8024, 0.0009], ["Se", 0.8224, 0.8042, 0.1331], ["Mo", 0.3215, 0.4678, 0.0677], ["Se", 0.9891, 0.1363, 0.0006], ["Se", 0.988, 0.1358, 0.1323], ["Mo", 0.4886, 0.8019, 0.0667], ["Se", 0.1567, 0.4698, 0.0012], ["Se", 0.1549, 0.4687, 0.1326], ["Mo", 0.4877, 0.3034, 0.0667], ["Se", 0.1535, 0.9678, 0.0038], ["Se", 0.1542, 0.9694, 0.1315], ["Mo", 0.6572, 0.6368, 0.0677], ["Se", 0.3218, 0.3025, 0.0008], ["Se", 0.3221, 0.302, 0.1332], ["Mo", 0.8227, 0.9694, 0.0662], ["Se", 0.4903, 0.6342, 0.0041], ["Se", 0.4888, 0.6359, 0.1328], ["Mo", 0.6531, 0.1327, 0.0661], ["Se", 0.3207, 0.8007, 0.0005], ["Se", 0.3218, 0.801, 0.1317], ["Mo", 0.822, 0.4725, 0.0676], ["Se", 0.487, 0.1356, 0.0008], ["Se", 0.4864, 0.1337, 0.1299], ["Mo", 0.9873, 0.8007, 0.0676], ["Se", 0.6555, 0.47, 0.0013], ["Se", 0.6539, 0.4698, 0.1326], ["Mo", 0.9906, 0.3025, 0.0665], ["Se", 0.6547, 0.9675, 0.0002], ["Se", 0.6564, 0.9687, 0.1318], ["N", 0.3556, 0.1912, 0.5496], ["Al", 0.9278, 0.2737, 0.7516], ["Dy", 0.6045, 0.744, 0.3984], ["O", 0.8444, 0.9988, 0.8574], ["Dy", 0.7827, 0.2421, 0.4799], ["Al", 0.3229, 0.5799, 0.505], ["Al", 0.0492, 0.5054, 0.4536], ["O", 0.8883, 0.5003, 0.4564], ["Al", 0.8125, 0.6758, 0.3088], ["Dy", 0.946, 0.5, 0.8388], ["O", 0.5239, 0.0462, 0.729], ["O", 0.7044, 0.034, 0.4576], ["Dy", 0.3838, 0.5124, 0.3075], ["Dy", 0.8253, 0.4438, 0.3705], ["O", 0.3395, 0.6141, 0.7607], ["O", 0.3923, 0.9563, 0.4585], ["O", 0.4275, 0.715, 0.3512], ["O", 0.0085, 0.3404, 0.4831], ["O", 0.8542, 0.3227, 0.7018], ["O", 0.3125, 0.2416, 0.7329], ["O", 0.3787, 0.3973, 0.6187], ["N", 0.0852, 0.5187, 0.3811], ["N", 0.0116, 0.5468, 0.6232], ["N", 0.5826, 0.4645, 0.5213], ["O", 0.1649, 0.617, 0.8623], ["Al", 0.8877, 0.9731, 0.3155], ["O", 0.5619, 0.5622, 0.7336], ["N", 0.0492, 0.998, 0.3438], ["O", 0.2177, 0.3182, 0.328], ["O", 0.4048, 0.8617, 0.5885], ["O", 0.4804, 0.2087, 0.306], ["Dy", 0.2433, 0.0193, 0.486], ["N", 0.9224, 0.5835, 0.7428], ["Dy", 0.6123, 0.8306, 0.8627], ["Dy", 0.4271, 0.8661, 0.2957], ["Al", 0.72, 0.061, 0.388], ["Al", 0.0928, 0.8618, 0.3636], ["Al", 0.7777, 0.9357, 0.614], ["O", 0.6107, 0.8129, 0.7762], ["O", 0.1029, 0.2467, 0.8354], ["N", 0.1624, 0.9932, 0.8785], ["O", 0.7807, 0.0873, 0.6342], ["O", 0.776, 0.801, 0.2973], ["Dy", 0.305, 0.7544, 0.4147], ["Dy", 0.9875, 0.8446, 0.6207], ["Al", 0.5032, 0.6755, 0.73], ["Dy", 0.098, 0.6301, 0.3084], ["O", 0.8885, 0.1194, 0.2877], ["N", 0.3184, 0.5924, 0.5789], ["O", 0.0489, 0.4297, 0.7787], ["Dy", 0.1136, 0.5778, 0.7107], ["Dy", 0.8257, 0.9373, 0.7478], ["Dy", 0.4664, 0.1196, 0.387], ["Dy", 0.6201, 0.5092, 0.8181], ["O", 0.8302, 0.8755, 0.6701], ["Al", 0.7249, 0.4511, 0.4878], ["N", 0.9562, 0.6904, 0.3408], ["Dy", 0.9372, 0.3098, 0.6226], ["N", 0.206, 0.8205, 0.7565], ["O", 0.4381, 0.1229, 0.642], ["Dy", 0.2457, 0.4885, 0.8305], ["O", 0.845, 0.6619, 0.5787], ["Dy", 0.5629, 0.009, 0.6461], ["O", 0.0664, 0.2033, 0.4085], ["Dy", 0.5361, 0.9229, 0.5138], ["Al", 0.0396, 0.1052, 0.5595], ["N", 0.2476, 0.844, 0.3457], ["O", 0.9647, 0.8766, 0.7761], ["O", 0.4657, 0.7179, 0.4683], ["Al", 0.8501, 0.5209, 0.599], ["O", 0.6291, 0.3507, 0.7443], ["O", 0.7178, 0.3933, 0.8448], ["Dy", 0.7887, 0.2132, 0.2446], ["O", 0.918, 0.3962, 0.2902], ["N", 0.196, 0.6311, 0.4877], ["Al", 0.3952, 0.3687, 0.5461], ["O", 0.5868, 0.0433, 0.2501], ["Al", 0.2403, 0.4328, 0.6121], ["N", 0.6215, 0.8239, 0.5769], ["Dy", 0.3244, 0.0473, 0.7241], ["N", 0.9046, 0.9399, 0.5676], ["Dy", 0.9434, 0.9623, 0.4358], ["Dy", 0.186, 0.7086, 0.5681], ["Dy", 0.2354, 0.8384, 0.8562], ["O", 0.2875, 0.6384, 0.2606], ["O", 0.4647, 0.9048, 0.8447], ["O", 0.7136, 0.7049, 0.858], ["O", 0.9659, 0.1522, 0.729], ["O", 0.4683, 0.4423, 0.2527], ["O", 0.1724, 0.0405, 0.6579], ["O", 0.409, 0.4069, 0.8392], ["N", 0.4195, 0.6364, 0.8883], ["O", 0.7616, 0.7696, 0.4548], ["O", 0.0785, 0.8813, 0.4342], ["O", 0.7899, 0.9584, 0.3747], ["O", 0.526, 0.5388, 0.374], ["N", 0.3039, 0.4095, 0.4922], ["O", 0.9373, 0.3122, 0.8908], ["O", 0.563, 0.9996, 0.3598], ["Al", 0.7884, 0.4353, 0.7102], ["O", 0.6314, 0.1248, 0.5513], ["Dy", 0.5006, 0.3869, 0.6888], ["O", 0.3948, 0.1124, 0.8056], ["O", 0.1538, 0.4178, 0.6738], ["Al", 0.1827, 0.1703, 0.3665], ["Dy", 0.7096, 0.7123, 0.5351], ["Dy", 0.569, 0.2634, 0.5742], ["Al", 0.4573, 0.7394, 0.6105], ["Dy", 0.4633, 0.3864, 0.4349], ["N", 0.7207, 0.4948, 0.299], ["O", 0.0922, 0.1207, 0.4951], ["N", 0.3228, 0.9792, 0.2406], ["Al", 0.9303, 0.1776, 0.8513], ["Dy", 0.0202, 0.3086, 0.3442], ["Al", 0.0181, 0.7532, 0.7705], ["Al", 0.5622, 0.3697, 0.2699], ["Al", 0.4937, 0.1275, 0.2468], ["Al", 0.1298, 0.2838, 0.4709], ["N", 0.3142, 0.1771, 0.4105], ["N", 0.171, 0.9006, 0.5682], ["N", 0.0941, 0.2562, 0.5962], ["Dy", 0.4203, 0.8424, 0.7619], ["Al", 0.2828, 0.0591, 0.6017], ["O", 0.6245, 0.287, 0.2249], ["O", 0.7088, 0.4253, 0.6452], ["O", 0.0021, 0.718, 0.8417], ["Dy", 0.6104, 0.1934, 0.8027], ["Dy", 0.268, 0.1981, 0.8287], ["N", 0.4862, 0.7853, 0.6805], ["N", 0.6332, 0.3173, 0.4359], ["O", 0.8148, 0.1884, 0.8037], ["Dy", 0.9336, 0.8606, 0.8658], ["O", 0.7865, 0.3959, 0.5463], ["O", 0.8187, 0.2385, 0.3872], ["Dy", 0.142, 0.2088, 0.6832], ["H", 0.2747, 0.6206, 0.223], ["H", 0.2493, 0.9843, 0.2611], ["H", 0.2847, 0.94, 0.2046], ["H", 0.7861, 0.4806, 0.2756], ["H", 0.1965, 0.037, 0.9148], ["H", 0.3649, 0.6582, 0.9142], ["H", 0.4438, 0.5728, 0.907], ["H", 0.9909, 0.3392, 0.9224]]}, "structure_after_r2scan": {"lattice_angstrom": [[11.46, 0.0, 0.0], [-5.73, 9.924, 0.0], [0.0, 0.0, 25.266]], "sites_fractional": [["Mo", 0.1547, 0.5894, 0.0648], ["Se", 0.82, 0.2557, 0.9997], ["Se", 0.8219, 0.2554, 0.1294], ["Mo", 0.3219, 0.9233, 0.065], ["Se", 0.988, 0.5887, 0.9986], ["Se", 0.9884, 0.5902, 0.1308], ["Mo", 0.1563, 0.0903, 0.0644], ["Se", 0.8243, 0.7577, 0.9976], ["Se", 0.8227, 0.758, 0.1301], ["Mo", 0.3234, 0.4229, 0.0655], ["Se", 0.9909, 0.0912, 0.9978], ["Se", 0.9889, 0.0892, 0.1301], ["Mo", 0.4888, 0.7551, 0.0643], ["Se", 0.1574, 0.4239, 0.9993], ["Se", 0.1556, 0.4227, 0.1307], ["Mo", 0.4904, 0.2584, 0.0644], ["Se", 0.1557, 0.9216, 0.9994], ["Se", 0.1532, 0.9228, 0.1301], ["Mo", 0.6567, 0.5912, 0.0642], ["Se", 0.3233, 0.2576, 0.9987], ["Se", 0.3235, 0.2561, 0.1312], ["Mo", 0.8234, 0.9241, 0.0635], ["Se", 0.4893, 0.5879, 0.9998], ["Se", 0.4904, 0.5902, 0.1313], ["Mo", 0.6542, 0.0875, 0.064], ["Se", 0.321, 0.7568, 0.9992], ["Se", 0.3228, 0.7563, 0.1303], ["Mo", 0.8207, 0.4241, 0.0649], ["Se", 0.488, 0.0899, 0.9983], ["Se", 0.4902, 0.091, 0.1289], ["Mo", 0.9886, 0.7559, 0.0645], ["Se", 0.6562, 0.4244, 0.998], ["Se", 0.6552, 0.4264, 0.1302], ["Mo", 0.9895, 0.2559, 0.0644], ["Se", 0.6542, 0.9212, 0.9976], ["Se", 0.6562, 0.9218, 0.1298], ["N", 0.3556, 0.2057, 0.5505], ["Al", 0.9269, 0.2889, 0.7521], ["Dy", 0.5985, 0.751, 0.3996], ["O", 0.8447, 0.0192, 0.8622], ["Dy", 0.7832, 0.2556, 0.4811], ["Al", 0.3215, 0.592, 0.5056], ["Al", 0.0481, 0.5174, 0.454], ["O", 0.886, 0.5094, 0.4567], ["Al", 0.8181, 0.6858, 0.3061], ["Dy", 0.9472, 0.5217, 0.8363], ["O", 0.5192, 0.058, 0.7297], ["O", 0.718, 0.0466, 0.462], ["Dy", 0.3829, 0.514, 0.3078], ["Dy", 0.8229, 0.4512, 0.3702], ["O", 0.3403, 0.6261, 0.7606], ["O", 0.3944, 0.9729, 0.4628], ["O", 0.4136, 0.7064, 0.3534], ["O", 0.0071, 0.3515, 0.4822], ["O", 0.8502, 0.3362, 0.703], ["O", 0.3115, 0.2557, 0.735], ["O", 0.369, 0.4065, 0.6205], ["N", 0.0731, 0.518, 0.3819], ["N", 0.0107, 0.5618, 0.6242], ["N", 0.582, 0.4769, 0.5228], ["O", 0.1719, 0.6431, 0.8596], ["Al", 0.8914, 0.9806, 0.3156], ["O", 0.5611, 0.5745, 0.7338], ["N", 0.0494, 0.0045, 0.3462], ["O", 0.2158, 0.3246, 0.3295], ["O", 0.4048, 0.8754, 0.5892], ["O", 0.4971, 0.2222, 0.31], ["Dy", 0.2419, 0.0313, 0.4876], ["N", 0.9162, 0.5958, 0.7449], ["Dy", 0.617, 0.8525, 0.8609], ["Dy", 0.4251, 0.865, 0.301], ["Al", 0.7153, 0.0602, 0.3921], ["Al", 0.0916, 0.8681, 0.3656], ["Al", 0.7737, 0.9441, 0.6149], ["O", 0.6116, 0.8284, 0.7755], ["O", 0.1036, 0.265, 0.8358], ["N", 0.1597, 0.0127, 0.8819], ["O", 0.7782, 0.0931, 0.6395], ["O", 0.7866, 0.8133, 0.2921], ["Dy", 0.3137, 0.7765, 0.4178], ["Dy", 0.9866, 0.8571, 0.62], ["Al", 0.504, 0.6893, 0.7299], ["Dy", 0.0992, 0.6356, 0.3119], ["O", 0.8983, 0.1292, 0.2873], ["N", 0.3149, 0.6058, 0.5794], ["O", 0.0476, 0.4463, 0.7786], ["Dy", 0.1087, 0.5917, 0.7093], ["Dy", 0.823, 0.9542, 0.7437], ["Dy", 0.4731, 0.1324, 0.3916], ["Dy", 0.6228, 0.5244, 0.817], ["O", 0.8249, 0.879, 0.6697], ["Al", 0.7255, 0.4651, 0.4891], ["N", 0.9554, 0.6961, 0.3423], ["Dy", 0.9291, 0.3179, 0.6236], ["N", 0.2023, 0.8354, 0.7544], ["O", 0.4373, 0.1388, 0.643], ["Dy", 0.2439, 0.5073, 0.83], ["O", 0.8451, 0.6747, 0.5777], ["Dy", 0.5608, 0.0216, 0.6468], ["O", 0.0659, 0.2103, 0.4099], ["Dy", 0.5414, 0.9371, 0.5158], ["Al", 0.0348, 0.1168, 0.5601], ["N", 0.2467, 0.851, 0.3466], ["O", 0.9631, 0.895, 0.7745], ["O", 0.467, 0.7303, 0.4697], ["Al", 0.849, 0.5346, 0.5996], ["O", 0.6229, 0.3597, 0.7452], ["O", 0.7184, 0.4064, 0.8439], ["Dy", 0.7956, 0.2188, 0.2478], ["O", 0.9168, 0.4023, 0.2908], ["N", 0.1957, 0.6451, 0.4873], ["Al", 0.3941, 0.382, 0.5473], ["O", 0.5977, 0.0513, 0.2637], ["Al", 0.2328, 0.445, 0.6117], ["N", 0.6185, 0.8347, 0.5777], ["Dy", 0.3214, 0.0603, 0.7235], ["N", 0.9008, 0.9511, 0.568], ["Dy", 0.9411, 0.9696, 0.4371], ["Dy", 0.1853, 0.7224, 0.568], ["Dy", 0.2387, 0.8685, 0.8517], ["O", 0.2871, 0.6423, 0.2619], ["O", 0.4741, 0.9325, 0.8429], ["O", 0.7155, 0.7222, 0.8572], ["O", 0.9675, 0.1695, 0.7291], ["O", 0.4642, 0.4385, 0.2512], ["O", 0.1702, 0.0573, 0.6577], ["O", 0.4134, 0.4215, 0.8408], ["N", 0.4257, 0.6586, 0.8868], ["O", 0.7579, 0.7766, 0.455], ["O", 0.0777, 0.8895, 0.436], ["O", 0.7872, 0.9623, 0.3737], ["O", 0.5271, 0.5461, 0.3735], ["N", 0.3028, 0.4214, 0.4927], ["O", 0.9442, 0.3375, 0.8896], ["O", 0.5457, 0.9752, 0.3738], ["Al", 0.7829, 0.447, 0.7115], ["O", 0.6385, 0.1397, 0.5541], ["Dy", 0.4979, 0.3985, 0.6886], ["O", 0.3837, 0.1139, 0.8071], ["O", 0.1457, 0.4296, 0.6736], ["Al", 0.1823, 0.1769, 0.368], ["Dy", 0.7059, 0.722, 0.5354], ["Dy", 0.5696, 0.2771, 0.5749], ["Al", 0.4546, 0.7518, 0.6112], ["Dy", 0.4623, 0.3959, 0.4361], ["N", 0.7275, 0.506, 0.2934], ["O", 0.0908, 0.1308, 0.4964], ["N", 0.3352, 0.984, 0.2416], ["Al", 0.9308, 0.1965, 0.8518], ["Dy", 0.0167, 0.313, 0.3471], ["Al", 0.0152, 0.7697, 0.7685], ["Al", 0.5672, 0.3757, 0.2679], ["Al", 0.5024, 0.1311, 0.2538], ["Al", 0.1284, 0.2941, 0.472], ["N", 0.3171, 0.186, 0.4111], ["N", 0.1712, 0.9145, 0.5695], ["N", 0.0864, 0.2685, 0.5961], ["Dy", 0.4162, 0.853, 0.7618], ["Al", 0.2823, 0.0745, 0.6025], ["O", 0.6196, 0.2818, 0.2228], ["O", 0.7067, 0.4391, 0.646], ["O", 0.006, 0.7408, 0.84], ["Dy", 0.6044, 0.1999, 0.8037], ["Dy", 0.2689, 0.2172, 0.8271], ["N", 0.4846, 0.7992, 0.6812], ["N", 0.6311, 0.3264, 0.4391], ["O", 0.8136, 0.2019, 0.804], ["Dy", 0.9332, 0.88, 0.8626], ["O", 0.7868, 0.4094, 0.5472], ["O", 0.8036, 0.237, 0.385], ["Dy", 0.1437, 0.2271, 0.6833], ["H", 0.273, 0.6295, 0.2242], ["H", 0.2549, 0.9787, 0.2608], ["H", 0.305, 0.9451, 0.2049], ["H", 0.796, 0.4905, 0.2731], ["H", 0.1951, 0.0646, 0.9167], ["H", 0.3629, 0.6723, 0.9112], ["H", 0.4447, 0.5883, 0.9026], ["H", 0.0112, 0.3699, 0.9173]]}, "definitions": "The barrier for holes is the channel's valence edge less the insulator's, and that for electrons is the insulator's conduction edge less the channel's. By our own rule, the glass's valence edge passes over one filled level for every 20 anions, which in oxides usually puts it 0.2 to 0.7 eV under the highest, and with nitrogen can put it further. Its conduction edge passes over up to as many empty levels that are spread over fewer than ten atoms.", "run_times": ["r²SCAN and HSE06 on the channel in our DFT code, 2 runs (3 to 12 atoms): 10 to 58 s each on 16 vCPUs (AMD EPYC).", "melt, quench and vibrations of the glass with PET-MAD, 6 runs (108 atoms): 2,510 to 3,052 s each on 4 vCPUs (AMD EPYC).", "r²SCAN relaxation of the glass in our DFT code, 6 runs (108 atoms): 122 to 283 s each on 16 vCPUs (AMD EPYC).", "levels of the glass in our DFT code, once with HSE06 and twice with dielectric-dependent PBE0, 6 runs (108 atoms): 215 to 711 s each on 16 vCPUs (AMD EPYC, Intel Xeon).", "melt and quench of the film with PET-MAD, 16 runs (143 atoms): 2,087 to 2,747 s each on 4 vCPUs (AMD EPYC).", "relaxation of the sheet on the film with PET-MAD and D3, 16 runs (179 atoms): 453 to 645 s each on 4 vCPUs (AMD EPYC).", "r²SCAN+rVV10 relaxation of the stack in our DFT code, 16 runs (179 atoms): 103 to 230 s each on 16 vCPUs (AMD EPYC, Intel Xeon)."]}